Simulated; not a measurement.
{"material": "ZrO2 with Si on 6.25% of the cation sites, as a (111) film at +2% biaxial strain", "wanted": "its permittivity, stiffness and piezoelectric constants", "series": ["Fluorite oxides with 2 Si on cation sites, in a cell of 32 formula units, as a (111) film at +2% strain: the host changes", "ZrO2 with 2 Si on cation sites, in a cell of 32 formula units, as a (111) film: the strain changes", "ZrO2 with 2 X on cation sites, in a cell of 32 formula units, as a (111) film at +2% strain: the element X changes", "ZrO2 with n Si on cation sites, in a cell of 32 formula units, as a (111) film at +2% strain: the number n changes"], "method": "Plane-wave PAW DFT in our DFT code, at 0 K, in a neutral periodic cell of 32 formula units, Zr30Si2O64, with a smooth cutoff centred at 570 eV (510 in HSE06). Structures were searched with the learned potential PET-MAD, and relaxed on the forces of r²SCAN+rVV10. The cations are in one fixed quasi-random arrangement. The search for the tetragonal phase leans against forms in which Hf and Zr lose their eighth bond, so such a form can lie lower. The film is a bulk cell with no surfaces, whose plane is held at this strain from the same composition's stress-free polar phase (positive is tensile). It can stretch and shear out of that plane. The other phases are clamped to that plane, each in the lowest of the orientations that fit it best. One that wasn't found may last in an orientation that fits less well. Values in r²SCAN, PBEsol and LDA are each relaxed again in that functional, on its own lattice. Gaps are between the last filled and the first empty level on four k-points that include Γ, after a search for lower electronic states, and HSE06's are on the r²SCAN+rVV10 structures. Optical permittivities and Born charges are by perturbation theory, on k-points that our DFT code refines. The ions' harmonic response, the stiffness and the Berry phases are by finite differences on the k-point (¼, ¼, ¼).", "definitions": "Permittivities are relative and at fixed strain, stiffnesses are at fixed field, and piezoelectric constants are the proper ones. All are those of one domain, with no part from moving walls, hopping defects or a change of phase. Axes 1, 2 and 3 are x, y and z, which lie along or near each cell's a, b and c. In the polar phase a is the long axis, and c points along the polarisation as counted from the fluorite structure. The tetragonal phase has a cell like the fluorite's, and its fourfold axis is that of its largest shift, which is usually a. d33f is along the normal of the film, with the plane across it clamped. A mean is a third of the trace. Stiffnesses are the slopes of the stress in the strained state, and C13 is that of σ3. The effective polar frequency is that at which one vibration with all the Born charges' strength would give the ions' part of the permittivity. The shifts are means along axis 3, for a field or a strain along it, and linearity is tested only there. Coordinations are Hoppe's effective ones.", "known_errors": ["Mean errors of r²SCAN+rVV10 against measurements at room temperature, with marks that were set beforehand: monoclinic and polar fluorites' static permittivity, 17% on 4 values (mark 25%); bulk yttria-stabilised zirconia's static permittivity, 21% on 4 values (mark 20%) and 44% on 1 change with doping, which misses; doped tetragonal and cubic films' static permittivity, 41% on 6 values (mark 25%), which misses; yttria-stabilised zirconia's optical permittivity, 9% on 1 value (mark 10%).", "For HfO2 and its alloys alone, the sizes were off by these amounts: static permittivity −31 to +145% (8 values).", "For ZrO2 and its alloys alone, the sizes were off by these amounts: static permittivity −11 to +27% (6 values); optical permittivity +9% (1 value).", "Laboratories differ by up to about half on these permittivities. Stiffnesses, piezoelectric constants, strained films and uncompensated vacancies weren't checked against measurements.", "Against denser k-meshes, in one or two doped cells, the semilocal permittivities, stiffnesses and e33 moved by 0.2% at most, and the shears' e by under 2%, but the one k-point splits tetragonal HfO2's two equal principal values by up to 6%.", "In 16 polar cells VASP, along our DFT code's patterns of shifts, differed on average by 2.9% in the ions' part of ε33, 3.7% in e33 and 0.6% in C33.", "In 3 doped hafnias, the standard deviation between two or three quasi-random arrangements was 0 to 2% in the monoclinic phase's mean static permittivity, 1 to 5% in the polar one's, 18 to 39% in the tetragonal one's and 7 to 43% in e33.", "In 5 doped zirconias, the standard deviation between two or three quasi-random arrangements was 0 to 1% in the monoclinic phase's mean static permittivity, 1 to 10% in the polar one's, 2 to 7% in the tetragonal one's and 3 to 32% in e33."], "doubts": ["Some of these results are doubtful; see the notes after them."], "phases": {"polar orthorhombic (Pca2₁)": {"not_found": "It distorted past our own limits for counting it as that phase, or changed its variant. It ended 0.29 Å rms from the pure polar phase, with 4 atoms over 0.7 Å from its sites, and 32% of the way to the tetragonal phase."}, "tetragonal (P4₂/nmc)": {"orientation": "It has its fourfold axis at about 55° to the film's normal.", "mean_static_permittivity": {"r²SCAN+rVV10": 30.0, "r²SCAN": 30.0, "PBEsol": 31.1, "LDA": 31.0}, "static_permittivity_normal_to_the_film": {"r²SCAN+rVV10": 25.3, "r²SCAN": 25.7, "PBEsol": 26.3, "LDA": 24.9}, "static_permittivity's_principal_values": {"r²SCAN+rVV10": [21.4, 29.0, 39.5], "r²SCAN": [21.7, 29.1, 39.2], "PBEsol": [22.8, 30.4, 40.1], "LDA": [22.2, 30.9, 39.7]}, "mean_optical_permittivity": {"r²SCAN+rVV10": 4.92, "r²SCAN": 4.9, "PBEsol": 5.37, "LDA": 5.36}, "gap_eV": {"r²SCAN+rVV10": 4.49, "r²SCAN": 4.48, "PBEsol": 3.95, "LDA": 3.98, "HSE06": 5.64}, "lattice_constants_A": {"r²SCAN+rVV10": [5.232, 5.077, 5.142], "r²SCAN": [5.248, 5.086, 5.158], "PBEsol": [5.211, 5.064, 5.136], "LDA": [5.16, 5.031, 5.095]}, "share_of_Hf_and_Zr_with_eight_bonds_of_those_that_vacancies_allow": {"r²SCAN+rVV10": 0.4, "r²SCAN": 0.27, "PBEsol": 0.33, "LDA": 0.4}, "what_explains_them_in_r²SCAN+rVV10": {"angles_deg": [91.0, 92.2, 92.9], "volume_per_cation_site_A3": 34.07, "density_g_per_cm3": 5.813, "by_element": {"Si": {"coordination": 4.0, "bond_A": 1.668, "bader_charge_e": 3.3, "mean_born_charge_e": 3.8, "shift_against_O_pm_per_MV_per_cm": 0.34}, "Zr": {"coordination": 6.4, "bond_A": 2.139, "bader_charge_e": 2.69, "mean_born_charge_e": 5.36, "shift_against_O_pm_per_MV_per_cm": 1.26}, "O": {"coordination": 3.0, "bond_A": 2.078, "bader_charge_e": -1.37, "mean_born_charge_e": -2.63}}, "mean_stress_in_the_plane_GPa": 2.7, "anions'_mean_tetragonal_shift_along_a_b_c_A": [0.32, 0.0, 0.09], "effective_polar_frequency_per_cm": 270, "ions'_part_of_the_permittivity_33": {"linear": 29.1, "between fields of ±1 MV/cm": 29.2}}}, "monoclinic (P2₁/c)": {"orientation": "It has its long axis (when stress-free) at about 55° to the film's normal, its twofold axis at about 55° to the film's normal and the normal within its obtuse angle.", "mean_static_permittivity": {"r²SCAN+rVV10": 20.6, "r²SCAN": 21.0, "PBEsol": 21.5, "LDA": 20.3}, "static_permittivity_normal_to_the_film": {"r²SCAN+rVV10": 21.0, "r²SCAN": 21.5, "PBEsol": 21.9, "LDA": 20.8}, "static_permittivity's_principal_values": {"r²SCAN+rVV10": [17.3, 21.8, 22.8], "r²SCAN": [17.3, 22.4, 23.4], "PBEsol": [17.7, 22.9, 24.0], "LDA": [17.1, 21.5, 22.4]}, "mean_optical_permittivity": {"r²SCAN+rVV10": 4.92, "r²SCAN": 4.88, "PBEsol": 5.36, "LDA": 5.35}, "gap_eV": {"r²SCAN+rVV10": 4.17, "r²SCAN": 4.16, "PBEsol": 3.66, "LDA": 3.66, "HSE06": 5.29}, "lattice_constants_A": {"r²SCAN+rVV10": [5.184, 5.285, 4.978], "r²SCAN": [5.212, 5.292, 4.991], "PBEsol": [5.17, 5.278, 4.962], "LDA": [5.112, 5.246, 4.924]}, "what_explains_them_in_r²SCAN+rVV10": {"angles_deg": [90.5, 94.8, 91.0], "volume_per_cation_site_A3": 33.97, "density_g_per_cm3": 5.83, "by_element": {"Si": {"coordination": 4.8, "bond_A": 1.757, "bader_charge_e": 3.28, "mean_born_charge_e": 4.17, "shift_against_O_pm_per_MV_per_cm": 0.41}, "Zr": {"coordination": 6.6, "bond_A": 2.137, "bader_charge_e": 2.68, "mean_born_charge_e": 5.29, "shift_against_O_pm_per_MV_per_cm": 0.64}, "O": {"coordination": 3.1, "bond_A": 2.089, "bader_charge_e": -1.36, "mean_born_charge_e": -2.61}}, "mean_stress_in_the_plane_GPa": -0.6, "effective_polar_frequency_per_cm": 344, "ions'_part_of_the_permittivity_33": {"linear": 17.3, "between fields of ±1 MV/cm": 17.3}}}}, "changes": {"from": "ZrO2 with Si on 6.25% of the cation sites, as a (111) film at 0% biaxial strain", "the tetragonal phase's static permittivity normal to the film, with its fourfold axis at about 55° to the film's normal": {"r²SCAN+rVV10": -14.9, "r²SCAN": -21.9, "PBEsol": -11.5, "LDA": -7.1, "methods_agree_on_the_sign": "yes"}}, "r²SCAN+rVV10_structure_of_the_tetragonal_phase": {"cell_A": [[10.464, -0.152, -0.046], [-0.36, 10.147, -0.046], [-0.36, -0.152, 10.277]], "fractional_positions": {"Si": "0.0022 0.9971 0.0162; 0.2471 0.4993 0.2357", "Zr": "0.0202 0.0075 0.5067; 0.0088 0.2555 0.2442; 0.9920 0.2484 0.7407; 0.9962 0.5046 0.0149; 0.0015 0.5158 0.5009; 0.9830 0.7732 0.2705; 0.9927 0.7581 0.7728; 0.2531 0.9918 0.2369; 0.2478 0.9806 0.7510; 0.2405 0.2409 0.0077; 0.2573 0.2480 0.5112; 0.2292 0.4889 0.7452; 0.2663 0.7232 0.9814; 0.2566 0.7383 0.4792; 0.4930 0.0051 0.9955; 0.4886 0.0055 0.4971; 0.4862 0.2602 0.2675; 0.4881 0.2595 0.7696; 0.5162 0.4962 0.0121; 0.5136 0.4941 0.5184; 0.5034 0.7414 0.2514; 0.5104 0.7395 0.7508; 0.7331 0.0002 0.2398; 0.7357 0.0023 0.7335; 0.7631 0.2362 0.9844; 0.7612 0.2369 0.4822; 0.7563 0.4913 0.2564; 0.7607 0.4909 0.7548; 0.7459 0.7550 0.0005; 0.7389 0.7569 0.5011", "O": "0.1663 0.1501 0.1720; 0.0968 0.1628 0.4077; 0.1482 0.1263 0.6516; 0.0968 0.0880 0.9246; 0.0830 0.3463 0.0799; 0.1525 0.4084 0.3273; 0.1011 0.3701 0.6003; 0.1525 0.3335 0.8442; 0.1747 0.5938 0.1248; 0.0883 0.6529 0.3866; 0.1637 0.6211 0.6162; 0.1054 0.6033 0.8789; 0.0746 0.9025 0.1271; 0.1439 0.8931 0.3729; 0.0856 0.8753 0.6357; 0.1610 0.8435 0.8653; 0.4025 0.1355 0.1224; 0.3466 0.1146 0.3803; 0.3996 0.1406 0.6218; 0.3456 0.1170 0.8765; 0.3363 0.3959 0.1552; 0.4012 0.3585 0.4103; 0.3568 0.3866 0.6479; 0.3972 0.3622 0.9099; 0.4223 0.6471 0.0883; 0.3334 0.6091 0.3295; 0.4138 0.6483 0.5859; 0.3577 0.6181 0.8425; 0.3322 0.8851 0.0966; 0.3937 0.8630 0.3582; 0.3338 0.8944 0.5979; 0.4066 0.8698 0.8563; 0.6563 0.1162 0.0995; 0.5968 0.1221 0.3548; 0.6474 0.1168 0.5978; 0.5971 0.1182 0.8559; 0.5931 0.3802 0.1524; 0.6522 0.3782 0.3960; 0.6019 0.3796 0.6541; 0.6525 0.3743 0.8970; 0.6642 0.6221 0.1324; 0.5935 0.6237 0.3815; 0.6602 0.6233 0.6339; 0.6069 0.6208 0.8797; 0.5852 0.8743 0.1195; 0.6424 0.8756 0.3722; 0.5891 0.8732 0.6180; 0.6558 0.8727 0.8704; 0.9131 0.1005 0.0967; 0.8521 0.1343 0.3420; 0.8925 0.1099 0.6040; 0.8481 0.1379 0.8416; 0.8468 0.3609 0.1295; 0.9038 0.3794 0.3754; 0.8497 0.3559 0.6301; 0.9027 0.3818 0.8716; 0.9171 0.6113 0.1553; 0.8427 0.6266 0.3956; 0.9155 0.6021 0.6540; 0.8556 0.6334 0.8937; 0.8271 0.8493 0.1636; 0.8915 0.8783 0.4094; 0.8355 0.8481 0.6660; 0.9159 0.8873 0.9224"}}, "notes_on_the_results": {"doubts": ["In every method the tetragonal cell has distorted with the cell's own period, and only 27 to 40% of the Hf and Zr that could have eight bonds keep them. That can halve its permittivity."]}, "run_times": ["one phase's search with PET-MAD, and its r²SCAN+rVV10 relaxations in our DFT code, 6 runs (96 atoms): 314 to 563 s each on 4 vCPUs (AMD EPYC).", "one phase's r²SCAN+rVV10 relaxations in our DFT code as a clamped film, with starts and steps from PET-MAD, 3 runs (96 atoms): 90 to 541 s each on 8 vCPUs (AMD EPYC, Intel Xeon).", "r²SCAN+rVV10 relaxations and responses to fields and strains, for 2 phases, in our DFT code (96 atoms): 1,509 s on 16 vCPUs (AMD EPYC).", "the phases relaxed again in r²SCAN, in our DFT code, with steps from PET-MAD (96 atoms): 377 s on 8 vCPUs (Intel Xeon).", "r²SCAN relaxations and responses to fields and strains, for 2 phases, in our DFT code (96 atoms): 528 s on 16 vCPUs (AMD EPYC).", "the phases relaxed again in PBEsol, in our DFT code, with steps from PET-MAD (96 atoms): 176 s on 8 vCPUs (Intel Xeon).", "PBEsol relaxations and responses to fields and strains, for 2 phases, in our DFT code (96 atoms): 982 s on 16 vCPUs (Intel Xeon).", "the phases relaxed again in LDA, in our DFT code, with steps from PET-MAD (96 atoms): 224 s on 8 vCPUs (AMD EPYC).", "LDA relaxations and responses to fields and strains, for 2 phases, in our DFT code (96 atoms): 564 s on 16 vCPUs (Intel Xeon 6975P-C).", "HSE06 single points in our DFT code, with a search for lower electronic states (96 atoms): 303 s on 16 vCPUs (AMD EPYC 9R45)."]}